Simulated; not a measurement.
{"formula": "SrIr", "space_group": "R-3m", "property": "plasma frequency and Fermi velocity", "method": {"name": "r²SCAN+rVV10", "program": "The DFT code and BoltzTraP2 26.3.1", "known_error": "In our tests on 28 metals, its plasma frequencies missed the measured ones by 13% in the median and were mostly too high, most of all in the magnets Fe and FeSn, at 1.7 and 2.6 times the measured."}, "notes": ["BoltzTraP2 interpolated the bands from 1633 irreducible k-points. The sums over the Fermi surface are at 300 K, without spin–orbit coupling. The plasma frequency is Drude's, unscreened. All electrons are taken to have one mean free path λ, which isn't calculated. Correlations that make electrons heavier are left out.", "These are the figures of the magnetic order that is given, and can change much with that order.", "The remaining notes are on the crystal's structure and ground state.", "The magnetic orders were compared without spin–orbit coupling, which is strong on Ir, and can change which is lowest.", "r²SCAN+rVV10 can give a metal moments that are too large, or that the real one lacks, and can choose the wrong order."], "caution": "The crystal's structure or ground state is in some doubt; see the notes after the results.", "values": {"plasma_frequency_eV": 3.17, "rms_fermi_velocity_1e5_m_per_s": 4.16, "resistivity_times_mean_free_path_1e-16_ohm_m2": 22.0, "lowest_plasma_frequency_eV": 0.93, "highest_plasma_frequency_eV": 3.83, "resistivity_times_mean_free_path_along_best_axis_1e-16_ohm_m2": 15.2, "resistivity_times_mean_free_path_along_worst_axis_1e-16_ohm_m2": 238}, "structure": {"cell": {"a": 4.306, "c": 24.561}, "sites": [["Sr", "6c", 0, 0, 0.0827], ["Ir", "6c", 0, 0, 0.3332]], "relaxed_in": "r²SCAN+rVV10", "starting_structure": "a calculated one from the Alexandria database"}, "ground_state": {"method": "r²SCAN+rVV10", "program": "dft", "energy_above_hull_meV_per_atom": 42, "magnetic_order": "antiferromagnetic"}, "notes_on_the_results": {"notes": ["The plasma frequency is 3.83 eV in the ab plane and 0.93 along c, with a root mean square of 3.17. On their own k-mesh, these sums have 0.73 states per eV and atom at the Fermi level.", "The resistivity times λ is 15.2 × 10⁻¹⁶ Ω m² in the ab plane and 238 along c, with a harmonic mean of 22.0.", "The remaining notes are on the crystal's structure and ground state.", "The crystal lies 42 meV per atom above another structure of this formula, one built by analogy with a form of CaIr, in space group P6_3/mmc."]}, "run_times": {"this_property": ["r²SCAN+rVV10 single point with band energies, 11 runs (8 atoms, 1,024 k-points, spin-polarised): from 33 s (bands at 320 k-points) to 1.9 min (bands at 545 k-points) on 16 vCPUs, summing to 11 min.", "BoltzTraP2, band interpolation and Boltzmann transport, 5 runs (8 atoms, 16 bands): from 6 s (33 irreducible k-points) to 21 s (1,633 irreducible k-points) on 4 vCPUs, summing to 54 s.", "Together these used 3.1 vCPU-hours."]}}